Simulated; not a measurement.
{"formula": "Ag2GeS3", "space_group": "Cmc2_1", "property": "point defect", "of": {"defect": "interstitial Ag"}, "method": {"name": "r²SCAN supercell at one k-point, searched from several starting structures in PBEsol, corrected for its size, and set against HSE06's band edges", "program": "VASP 6.6.1, with our DFT code for the band edges and the permittivity, and pydefect 0.10.1 for the correction", "known_error": "This sort of defect wasn't checked systematically, but donors' levels deeper than 0.1 eV were 0.4 eV from measured ones on average, and anion vacancies' 0.6 eV; formation energies were 0.5 eV off for Schottky and Frenkel pairs, nearly all in halides, and a like calculation of neutral oxygen vacancies was 0.8 eV off."}, "notes": ["Charges from +3 to −1 were calculated, in a supercell of 48 atoms whose images lie 9.5 Å apart. There, at one mean-value k-point, away from Γ, VASP relaxed nine defect structures with PBEsol, and then, with r²SCAN, the best at each charge that the defect held. A relaxation stops, often at its first step in the second functional, once it is predicted to gain under 4 meV more in the first or 8 meV in the second, and that gain is counted. One that runs out of steps may have up to 50 meV left. The size correction (after Kumagai and Oba) uses a static permittivity of 9.7 to 11.6 by axis.", "Where Ag has a partly filled d or f shell, its levels are less sure, since r²SCAN misplaces such a shell.", "Only its likeliest places were calculated, so a lower one may have been missed. Only the nearest neighbours are listed, so longer bonds may be left out.", "The remaining notes are on the crystal's structure and ground state.", "r²SCAN puts Cu's and Ag's filled d levels too high, so such a compound's gap is typically 0.6 to 1.1 eV too narrow, and can close."], "caution": "Some of these results are doubtful; see the notes after them.", "values": {"host_band_gap_eV": 1.64, "stable_charges": [1, -1], "transition_levels": [{"charges": "+1/-1", "above_valence_band_eV": 1.46, "below_conduction_band_eV": 0.17}], "formation_energy_with_fermi_level_at_valence_band_top_eV": {"+1": -0.09, "-1": 2.84}, "formation_energy_with_fermi_level_in_mid_gap_eV": 0.73, "growth_for_these_energies": {"favours_the_defect": "most", "chemical_potentials_from_elements_at_0_K_eV": {"Ag": 0.0}, "in_equilibrium_with": ["elemental Ag"]}, "opposite_growth": {"chemical_potentials_from_elements_at_0_K_eV": {"Ag": -0.28}, "in_equilibrium_with": ["elemental S", "solid GeS₂ from the Materials Project"], "adds_to_formation_energy_eV": 0.28}}, "structure": {"cell": {"a": 11.814, "b": 7.04, "c": 6.451}, "sites": [["Ag", "8b", 0.1549, 0.1475, 0], ["Ge", "4a", 0, 0.3407, 0.4713], ["S", "4a", 0, 0.3592, 0.8348], ["S", "8b", 0.1565, 0.1956, 0.3889]], "relaxed_in": "r²SCAN", "starting_structure": "a calculated one from the Materials Project"}, "ground_state": {"method": "r²SCAN", "program": "our DFT code", "energy_above_hull_meV_per_atom": 5, "magnetic_order": "none"}, "notes_on_the_results": {"notes": ["Aligned by the mean electrostatic potential, HSE06's valence-band top lies 0.50 eV below r²SCAN's, and its conduction-band bottom 0.21 eV above r²SCAN's, whose gap is 0.93 eV with the supercell's settings. Unless it is said below, a deep level stays put while those edges move, so its depth changes by that edge's shift.", "The level (+1/−1) takes more than one electron at once (negative U), and there the charge 0 lies 0.11 eV higher with its electron self-trapped (and its self-interaction taken out).", "At a charge of +1, it has 5 S at 2.65 to 3.04 Å, 4 Ag at 2.78 to 2.91 Å and 2 Ge at 2.89 to 3.07 Å. At a charge of −1, it has 4 S at 2.50 to 2.89 Å and 2 Ag at 2.80 to 2.91 Å, and one Ag atom has moved 0.9 Å off its site.", "These further numbers aren't settled. The distortion that traps the electron costs 0.47 eV, so that its light would peak at 1.10 eV.", "With the Fermi level at the valence-band top, the formation energy is 1.49 eV at a charge of 0. By these runs that charge is never stable.", "With the Fermi level less than 0.09 eV above the valence-band top its energy is below zero, so it would form until it had pushed the Fermi level back.", "The remaining notes are on the crystal's structure and ground state.", "The crystal lies 5 meV per atom above another structure of this formula, one from our own calculations in space group Cc."]}, "run_times": {"this_property": ["Our DFT code, r²SCAN single point (12 atoms, 36 k-points): 9 s on 4 vCPUs (AMD EPYC).", "Our DFT code, HSE06 single point with band energies (12 atoms, 64 k-points, bands at 1 k-point): 72 s on 16 vCPUs (AMD EPYC).", "Our DFT code, r²SCAN single point with band energies (12 atoms, 105 k-points, bands at 4 k-points): 18 s on 4 vCPUs (AMD EPYC).", "Our DFT code, r²SCAN DFPT Γ-point phonons, permittivity and Born charges with their ground state (12 atoms, 96 k-points, further k-points of its own for the field's response): 1.7 min on 16 vCPUs (AMD EPYC).", "pydefect, finite-size charge corrections, 17 runs: 2 to 3 s each on 4 vCPUs (Intel Xeon), summing to 36 s.", "Its runs, timed or not, include those on the perfect crystal, and any on an element, but not those behind its hull of competing phases."]}}